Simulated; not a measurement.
{"formula": "C2H12FFeN6O8S2", "space_group": "C2/c", "property": "orbital make-up of the electronic states", "method": {"name": "r²SCAN+rVV10, with Löwdin's projections of the states", "program": "our DFT code", "known_error": "In our tests on 61 crystals, our DFT code and VASP agreed within 0.05 eV on a centre and 1 point on a share nine times in ten, but another choice of orbitals often changes a share by 10 to 60% of itself, and typically moves a centre by 0.1 eV, or by 0.3 for an early metal's d and 0.7 for a metal's p."}, "notes": ["Our DFT code projects the states on free atoms' orbitals, made orthogonal by Löwdin's method, and our own script averages over energy, so counts and shares are approximate.", "A shell's centre is the mean energy of the middle 80% of its filled states, over all its element's atoms, and its marks are the means around their 10% and 90% points. Its count includes its share of the bonds, so a formally empty shell has one too.", "Energies are from the valence-band top, and states are counted down to −12 eV. A shell may have gaps between its marks, so its centre is a mean and needn't be a level. Weight in a distant band can pull a mark far out, and the centre too.", "The shares of the highest filled and the lowest empty state are means over any states that are degenerate with them. Those within 0.3 eV can differ, since a flatter band nearby can outweigh that state.", "The rest of the states lies in shells that aren't named, such as most elements' outer s, or in no orbital, as between the atoms. Most metals' empty p shells aren't projected on, so their neighbours' counts and shares take in part of that weight.", "The remaining notes are on the crystal's structure and ground state.", "Without a U, the gap in r²SCAN+rVV10 of a compound with moments on an open d shell can be several times too narrow.", "r²SCAN+rVV10 can choose the wrong magnetic order, or give one to a crystal that really has none."], "caution": "Some of these results are doubtful; see the notes after them.", "structure": {"cell": {"a": 10.88, "b": 15.784, "c": 7.032, "beta": 97.59}, "sites": [["Fe", "4a", 0, 0, 0], ["C", "8f", 0.0811, 0.3273, 0.0557], ["O", "8f", 0.123, 0.0873, 0.1152], ["O", "8f", 0.1334, 0.0813, 0.4611], ["O", "8f", 0.2077, 0.4879, 0.6971], ["O", "8f", 0.2199, 0.3347, 0.6834], ["N", "8f", 0.0187, 0.2563, 0.0059], ["N", "8f", 0.0341, 0.4015, 0.9929], ["N", "8f", 0.1896, 0.3247, 0.1666], ["H", "8f", 0.0452, 0.4036, 0.5992], ["H", "8f", 0.0673, 0.2611, 0.5666], ["H", "8f", 0.0522, 0.1988, 0.0507], ["H", "8f", 0.0873, 0.4538, 0.0197], ["H", "8f", 0.2223, 0.2688, 0.2244], ["H", "8f", 0.2325, 0.3798, 0.2086], ["S", "8f", 0.2114, 0.0856, 0.2998], ["F", "4e", 0, 0.9479, 0.25]], "relaxed_in": "r²SCAN+rVV10", "starting_structure": "a measured one from the Crystallography Open Database"}, "values": {"filled_shells": {"Fe 3d": {"electrons_per_atom": 5.7, "centre_eV": -4.4, "lower_mark_eV": -7.0, "upper_mark_eV": -1.3}, "C 2p": {"electrons_per_atom": 1.8, "centre_eV": -5.93, "lower_mark_eV": -8.6, "upper_mark_eV": -4.3}, "O 2p": {"electrons_per_atom": 4.9, "centre_eV": -3.09, "lower_mark_eV": -7.3, "upper_mark_eV": -0.6}, "N 2p": {"electrons_per_atom": 4.2, "centre_eV": -4.77, "lower_mark_eV": -9.2, "upper_mark_eV": -0.2}, "H 1s": {"electrons_per_atom": 0.5, "centre_eV": -7.31, "lower_mark_eV": -10.1, "upper_mark_eV": -5.5}, "S 3p": {"electrons_per_atom": 1.2, "centre_eV": -6.28, "lower_mark_eV": -7.7, "upper_mark_eV": -3.5}, "F 2p": {"electrons_per_atom": 5.7, "centre_eV": -4.38, "lower_mark_eV": -6.5, "upper_mark_eV": -2.5}}, "shares_within_0.3_eV_of_the_valence_band_top_percent": {"N 2p": 75, "O 2p": 20, "Fe 3d": 3, "the rest": 1}, "shares_within_0.3_eV_of_the_conduction_band_bottom_percent": {"Fe 3d": 89, "O 2p": 7, "F 2p": 3, "the rest": 1}, "shares_of_the_highest_filled_state_percent": {"N 2p": 53, "O 2p": 39, "Fe 3d": 7, "the rest": 1}, "shares_of_the_lowest_empty_state_percent": {"Fe 3d": 91, "O 2p": 4, "F 2p": 4, "the rest": 1}}, "ground_state": {"method": "r²SCAN+rVV10", "program": "our DFT code", "energy_above_hull_meV_per_atom": 30, "magnetic_order": "antiferromagnetic"}, "notes_on_the_results": {"notes": ["What a shell has below the lowest energy that is counted, as in the 2s bands of N, O and F, is left out, so its count can be short. That limit may run through a band here, so the marks and centres of H 1s may depend on it."]}, "run_times": {"this_property": ["Our DFT code, r²SCAN+rVV10 single point with density of states (64 atoms, 36 k-points, 392-point k-mesh for the density of states, spin-polarised): 6.6 min on 16 vCPUs (AMD EPYC)."]}}